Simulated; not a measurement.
{"formula": "Tl3U3NpS8", "space_group": "R-3m", "property": "plasma frequency and Fermi velocity", "method": {"name": "r²SCAN+rVV10", "program": "The DFT code and BoltzTraP2 26.3.1", "known_error": "In our tests on 28 metals, its plasma frequencies missed the measured ones by 13% in the median and were mostly too high, most of all in the magnets Fe and FeSn, at 1.7 and 2.6 times the measured."}, "notes": ["BoltzTraP2 interpolated the bands from 189 irreducible k-points. The sums over the Fermi surface are at 300 K, without spin–orbit coupling. The plasma frequency is Drude's, unscreened. All electrons are taken to have one mean free path λ, which isn't calculated. Correlations that make electrons heavier are left out.", "In reality an actinide's 5f bands are much changed by spin–orbit coupling and by correlation, which are left out, so these figures are only a rough guide wherever those bands reach the Fermi level.", "These are the figures of the magnetic order that is given, and can change much with that order.", "The remaining notes are on the crystal's structure and ground state.", "A partly filled 5f shell has several states in r²SCAN, and a calculation can end in one that is up to 0.1 eV per atom above the lowest, with another gap and another ranking of the magnetic orders.", "The ground state's moments on uranium and neptunium are the spins alone, without the orbital moments that spin–orbit coupling brings. The real moments on uranium and neptunium, and their order, may be quite different, or they may vanish.", "r²SCAN puts the filled 5f levels of uranium and neptunium too high and the empty ones too low, which can close a gap, and then makes its magnetic order unreliable.", "r²SCAN+rVV10 can give a metal moments that are too large, or that the real one lacks, and can choose the wrong order."], "caution": "The crystal's structure or ground state is in some doubt; see the notes after the results.", "structure": {"cell": {"a": 8.159, "c": 22.149}, "sites": [["Tl", "9d", 0.5, 0, 0.5], ["U", "9e", 0.5, 0, 0], ["Np", "3a", 0, 0, 0], ["S", "6c", 0, 0, 0.2661], ["S", "18h", 0.1652, 0.8348, 0.6003]], "relaxed_in": "r²SCAN+rVV10", "starting_structure": "a calculated one from the Alexandria database"}, "values": {"plasma_frequency_eV": 1.39, "rms_fermi_velocity_1e5_m_per_s": 3.05, "resistivity_times_mean_free_path_1e-16_ohm_m2": 78.4, "lowest_plasma_frequency_eV": 0.22, "highest_plasma_frequency_eV": 1.69, "resistivity_times_mean_free_path_along_best_axis_1e-16_ohm_m2": 52.8, "resistivity_times_mean_free_path_along_worst_axis_1e-16_ohm_m2": null, "spin_polarisation_of_current_percent": 100}, "ground_state": {"method": "r²SCAN+rVV10", "program": "dft", "energy_above_hull_meV_per_atom": 53, "magnetic_order": "ferromagnetic", "kind_of_order_is_decided_in_this_method": false}, "notes_on_the_results": {"notes": ["The plasma frequency is 1.69 eV in the ab plane and 0.22 along c, with a root mean square of 1.39.", "The resistivity times λ is 52.8 × 10⁻¹⁶ Ω m² in the ab plane and 2900 along c, with a harmonic mean of 78.4. A product of over 999 isn't given as a value, since it is only rough, and the k-mesh's noise can make it far too low.", "The mean plasma frequency is 1.39 eV for the majority spin and 0.00 eV for the minority spin, which add in squares. In these sums the two spins have 0.22 and 0.00 states per eV and atom. With one relaxation time, the current's spin polarisation is 100%, in favour of the majority spin.", "The remaining notes are on the crystal's structure and ground state.", "The magnetic order is undecided, since the lowest states are too close to rank with confidence.", "Spin–orbit coupling takes the ground state's density of states at the Fermi level from 0.23 to 0.36 per eV per atom."]}, "run_times": {"this_property": ["r²SCAN+rVV10 single point with band energies, 5 runs (15 atoms, 6×6×6 k-mesh, spin-polarised): from 2.3 min (bands at 65 k-points) to 5.7 min (bands at 320 k-points) on 16 vCPUs (Intel Xeon), summing to 19 min.", "BoltzTraP2, band interpolation and Boltzmann transport, 3 runs (15 atoms, 6 bands): from 3 s (32 irreducible k-points) to 4 s (189 irreducible k-points) on 4 vCPUs (AMD EPYC), summing to 10 s.", "Together these used 5.2 vCPU-hours."]}}